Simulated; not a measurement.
{"formula": "ScMgAgAu", "space_group": "F-43m", "property": "relaxed structure and formation energy", "method": {"name": "r²SCAN", "program": "our DFT code", "known_error": "On alloys and other crystals with few anions or none in our tests, it missed measured formation enthalpies by 0.05 eV per atom and volumes by 1.5% on average. Its competing phases and elements may have used one too. Put on one zero, their energies agreed within 0.13 meV per atom in nine of ten, but about one magnetic run in fifty ended in another state."}, "notes": ["A learned potential took the relaxation's first steps, and DFT finished it. No distortion of lower symmetry was looked for, except any that an order of spins or orbitals brings, so the crystal may be unstable against one.", "The values with spin–orbit coupling rest on a further run, with no atom moved. All the others leave it out. In our tests on six compounds, our DFT code and VASP differed by 0.01 eV per atom on average in the coupling's effect on the formation energy.", "The hull is built from a list of measured and predicted phases of these elements, in the same method. Most of those were relaxed by a learned potential and then loosely by DFT, which in a few left the potential's cell as it was.", "In our tests the cohesive energies of 22 transition metals missed by 0.4 eV per atom on average, and a compound carries its elements' errors in proportion.", "The states at the Fermi level are averaged over about 0.1 eV.", "Our list of phases has no other structure of this formula, so none was compared."], "structure": {"cell": {"a": 6.668}, "sites": [["Sc", "4a", 0, 0, 0], ["Mg", "4b", 0.5, 0.5, 0.5], ["Ag", "4c", 0.25, 0.25, 0.25], ["Au", "4d", 0.75, 0.75, 0.75]], "relaxed_in": "r²SCAN", "before_relaxation": {"source": "a calculated one from the Open Quantum Materials Database", "space_group": "F-43m", "cell": {"a": 6.708}, "sites": [["Sc", "4a", 0, 0, 0], ["Mg", "4b", 0.5, 0.5, 0.5], ["Ag", "4c", 0.25, 0.25, 0.25], ["Au", "4d", 0.75, 0.75, 0.75]]}}, "values": {"formation_energy_eV_per_atom": -0.541, "energy_above_hull_meV_per_atom": 0, "cohesive_energy_eV_per_atom": 3.55, "band_gap_eV": 0.0, "states_at_fermi_level_per_eV_per_atom": 0.53, "unenhanced_sommerfeld_coefficient_mJ_per_K2_per_mol_of_atoms": 1.24, "density_g_per_cm3": 8.38, "volume_Å3_per_atom": 18.53, "magnetic_order": "none", "formation_energy_with_spin_orbit_eV_per_atom": -0.558, "band_gap_with_spin_orbit_eV": 0.0, "states_at_fermi_level_with_spin_orbit_per_eV_per_atom": 0.53, "dimensions_of_bonding": 3, "is_polar": false, "nearest_neighbours_Å": {"Mg–Ag": 2.89, "Sc–Ag": 2.89, "Sc–Au": 2.89}, "neighbours": {"Sc": "4 Ag at 2.89 Å, 4 Au at 2.89 Å and 6 Mg at 3.33 Å", "Mg": "4 Ag at 2.89 Å, 4 Au at 2.89 Å and 6 Sc at 3.33 Å", "Ag": "4 Mg at 2.89 Å, 4 Sc at 2.89 Å and 6 Au at 3.33 Å", "Au": "4 Sc at 2.89 Å, 4 Mg at 2.89 Å and 6 Ag at 3.33 Å"}, "lowest_mixture_of_other_formulas": [{"formula": "Sc3MgAu4", "space_group": "R-3m", "share_of_atoms": 0.4, "formation_energy_eV_per_atom": -0.823, "structure_is_from": "Alexandria"}, {"formula": "MgAg", "space_group": "Pm-3m", "share_of_atoms": 0.3, "formation_energy_eV_per_atom": -0.211, "structure_is_from": "the Materials Project"}, {"formula": "ScMgAu", "space_group": "Pnma", "share_of_atoms": 0.15, "formation_energy_eV_per_atom": -0.667, "structure_is_from": "OQMD"}, {"formula": "ScAg2", "space_group": "I4/mmm", "share_of_atoms": 0.15, "formation_energy_eV_per_atom": -0.292, "structure_is_from": "the Materials Project"}], "energy_above_that_mixture_meV_per_atom": -4}, "notes_on_the_results": {"notes": ["The formation energy is relative to hcp Sc (ferromagnetic in r²SCAN, unlike the real metal; the moments lower it by about 40 meV per atom), hcp Mg, fcc Ag and fcc Au.", "No lower state came from starting with parallel or opposed spins."]}, "run_times": {"relaxation_and_ground_state": ["The learned potential PET-MAD, first guess at the structure, which DFT may not use (4 atoms): 10 s on 4 vCPUs (AMD EPYC).", "Our DFT code, r²SCAN single point, 8 runs: from 5 s (4 atoms, 432 k-points, light settings) to 21 s (8 atoms, 256 k-points, spin-polarised, light settings) on 4 vCPUs (AMD EPYC), summing to 81 s.", "Our DFT code, r²SCAN relaxation, 2 runs (4 atoms, 4 steps): 10 s (8×8×8 k-mesh) and 17 s (14×14×14 k-mesh) on 4 vCPUs (AMD EPYC).", "Our DFT code, r²SCAN single point with band energies (4 atoms, 9×9×9 k-mesh, bands at 108 k-points): 12 s on 4 vCPUs (AMD EPYC).", "Our DFT code, r²SCAN single point with density of states (4 atoms, 12×12×12 k-mesh): 10 s on 4 vCPUs (AMD EPYC).", "Our DFT code, r²SCAN+SOC single point with density of states (4 atoms, 12×12×12 k-mesh): 11 s on 16 vCPUs (AMD EPYC).", "Together these used 12 vCPU-minutes."]}}